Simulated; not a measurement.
{"formula": "HfPdGa2", "space_group": "Pnma", "property": "electric field gradients and quadrupole couplings", "method": {"name": "r²SCAN", "program": "our DFT code", "known_error": "In our tests on 74 crystals, 83 quadrupole couplings of various elements lay typically 10% from the measured ones, and within 25% four times in five, though small ones can be far off."}, "notes": ["The gradients are for atoms at rest. Vzz is the tensor's principal value of largest size. A coupling is the size of eQVzz/h, for the isotope's tabulated quadrupole moment Q (Stone, IAEA, INDC(NDS)-0833, 2021). A site's number counts its element's sites in the structure's order.", "Spin–orbit coupling is left out, which can move the gradients at and beside Hf. In our tests it moved some heavy elements' by next to nothing, and Bi's in Bi₂Se₃ by over half.", "The gradient at Pd is what is left of large parts that cancel. In our repeats of gradients over 0.3 × 10²¹ V/m² that passed our other checks, our DFT code's and VASP's sizes differed by over a quarter at 3 of 36 sites of Pd and 12 of 55 of Pt."], "caution": "Some of these results are doubtful; see the notes after them.", "values": {"sites": {"Hf": {"Vzz_1e21_V_per_m2": -4.96, "asymmetry": 0.19, "isotope": "177Hf", "quadrupole_coupling_size_MHz": 404, "highest_NQR_line_MHz": 86.3}, "Pd": {"Vzz_1e21_V_per_m2": -2.37, "asymmetry": 0.71, "isotope": "105Pd", "quadrupole_coupling_size_MHz": 37.8, "highest_NQR_line_MHz": 10.5}, "Ga1": {"Vzz_1e21_V_per_m2": 2.42, "asymmetry": 0.04, "Vzz_axis": "towards a neighbouring Pd", "isotope": "69Ga", "quadrupole_coupling_size_MHz": 10.0, "highest_NQR_line_MHz": 5.0}, "Ga2": {"Vzz_1e21_V_per_m2": 3.37, "asymmetry": 0.42, "Vzz_axis": "at 60° to its shortest bond (to Pd)", "isotope": "69Ga", "quadrupole_coupling_size_MHz": 13.9, "highest_NQR_line_MHz": 7.16}}}, "structure": {"cell": {"a": 6.555, "b": 4.067, "c": 9.831}, "sites": [["Hf", "4c", 0.2469, 0.25, 0.1803], ["Pd", "4c", 0.4318, 0.25, 0.9052], ["Ga", "4c", 0.0528, 0.25, 0.8377], ["Ga", "4c", 0.2837, 0.25, 0.4693]], "relaxed_in": "r²SCAN", "starting_structure": "a calculated one from the Alexandria database"}, "ground_state": {"method": "r²SCAN", "program": "our DFT code", "energy_above_hull_meV_per_atom": 0, "magnetic_order": "none"}, "notes_on_the_results": {"notes": ["By Löwdin's projections, Ga1's p orbital along the axis of Vzz holds 0.79 electrons, and the two across it 0.82 each on average; Ga2's p orbital along the axis of Vzz holds 0.78 electrons, and the two across it 0.80 each on average. These counts move charge from anions to cations, so they compare only between sites with like neighbours, and to about 0.03 electron. In our tests an imbalance of under 0.2 electron followed the gradient poorly.", "At Hf and Pd, a coarser mesh of k-points may change the gradient by up to a quarter, or by 0.04 × 10²¹ V/m² where it is small."]}, "run_times": {"this_property": ["Our DFT code, r²SCAN single point with electric field gradients, 2 runs (16 atoms): 19 s (720 k-points) and 26 s (336 k-points) on 16 vCPUs.", "Our DFT code, r²SCAN single point (16 atoms, 336 k-points): 17 s on 16 vCPUs (AMD EPYC).", "Together these used 17 vCPU-minutes."]}}